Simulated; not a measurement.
{"formula": "NbV3Pd12", "space_group": "P4/mmm", "property": "relaxed structure and formation energy", "method": {"name": "r²SCAN", "program": "dft", "known_error": "On magnetic metals in our tests, it missed measured formation enthalpies by 0.08 eV per atom and volumes by 2% on average. Its competing phases and elements may have used any of our builds. Put on one zero, their energies agreed within 0.13 meV per atom in nine of ten, but about one magnetic run in fifty ended in another state."}, "notes": ["A learned potential took the relaxation's first steps, and DFT finished it. No distortion of lower symmetry was looked for, except any that an order of spins or orbitals brings, so the crystal may be unstable against one.", "The hull is built from a list of measured and predicted phases of these elements, in the same method. Most of those were relaxed by a learned potential and then loosely by DFT, which in a few left the potential's cell as it was.", "In our tests the cohesive energies of 22 transition metals missed by 0.4 eV per atom on average, and a compound carries its elements' errors in proportion.", "The states at the Fermi level are averaged over about 0.1 eV.", "A label such as V1 counts that element's sites, in the structure's order.", "The formation energy is relative to bcc Nb, bcc V and fcc Pd (ferromagnetic in r²SCAN, unlike the real metal; the moments lower that metal by about 10 meV per Pd atom).", "Our list of phases has no other structure of this formula, so none was compared.", "r²SCAN can give a metal moments that are too large, or that the real one lacks, and can choose the wrong order."], "values": {"formation_energy_eV_per_atom": -0.314, "energy_above_hull_meV_per_atom": 8, "cohesive_energy_eV_per_atom": 4.67, "band_gap_eV": 0.0, "states_at_fermi_level_per_eV_per_atom": 0.44, "unenhanced_sommerfeld_coefficient_mJ_per_K2_per_mol_of_atoms": 1.03, "density_g_per_cm3": 10.64, "volume_Å3_per_atom": 14.85, "magnetic_order": "antiferromagnetic", "kind_of_order_is_decided_in_this_method": true, "net_moment_μB_per_formula_unit": 0.0, "dimensions_of_bonding": 3, "is_polar": false, "nearest_neighbours_Å": {"V–Pd": 2.67, "Nb–Pd": 2.75, "Pd–Pd": 2.75}, "neighbours": {"Nb": "12 Pd (8 at 2.75 and 4 at 2.76 Å) [cuboctahedron]", "V1 and V2": "12 Pd at 2.67 to 2.86 Å [cuboctahedron]", "Pd1": "8 Pd at 2.75 Å and 4 Nb at 2.76 Å [cuboctahedron]", "Pd2 and Pd3": "8 Pd at 2.76 to 2.77 Å and 4 V at 2.76 Å [cuboctahedron]", "Pd4": "2 Nb at 2.75 Å, 8 Pd (2 at 2.75, 4 at 2.76 and 2 at 2.77 Å) and 2 V at 2.86 Å [cuboctahedron]", "Pd5": "4 V (2 at 2.67 and 2 at 2.76 Å) and 8 Pd at 2.76 Å [cuboctahedron]"}, "shortest_distances_of_other_pairs_Å": {"V–V": 3.77, "Nb–Nb": 3.9}, "lowest_mixture_of_other_formulas": [{"formula": "VPd2", "space_group": "Immm", "share_of_atoms": 0.562, "formation_energy_eV_per_atom": -0.314, "structure_is_from": "the Materials Project"}, {"formula": "NbPd5", "space_group": "Cmmm", "share_of_atoms": 0.25, "formation_energy_eV_per_atom": -0.357, "structure_is_from": "Alexandria"}, {"formula": "NbPd8", "space_group": "I4/mmm", "share_of_atoms": 0.188, "formation_energy_eV_per_atom": -0.299, "structure_is_from": "OQMD"}], "energy_above_that_mixture_meV_per_atom": 8}, "structure": {"cell": {"a": 3.904, "c": 15.594}, "sites": [["Nb", "1a", 0, 0, 0], ["V", "1b", 0, 0, 0.5], ["V", "2g", 0, 0, 0.2584], ["Pd", "1c", 0.5, 0.5, 0], ["Pd", "1d", 0.5, 0.5, 0.5], ["Pd", "2h", 0.5, 0.5, 0.2498], ["Pd", "4i", 0, 0.5, 0.1241], ["Pd", "4i", 0, 0.5, 0.3753]], "relaxed_in": "r²SCAN", "before_relaxation": {"source": "a calculated one from the Alexandria database", "space_group": "P4/mmm", "cell": {"a": 3.928, "c": 15.696}, "sites": [["Nb", "1a", 0, 0, 0], ["V", "1b", 0, 0, 0.5], ["V", "2g", 0, 0, 0.2569], ["Pd", "1c", 0.5, 0.5, 0], ["Pd", "1d", 0.5, 0.5, 0.5], ["Pd", "2h", 0.5, 0.5, 0.2507], ["Pd", "4i", 0, 0.5, 0.1255], ["Pd", "4i", 0, 0.5, 0.3756]]}}, "run_times": {"relaxation_and_ground_state": ["The learned potential PET-OMat, first guess at the structure, which DFT may not use (16 atoms): 8 s on 4 vCPUs (Intel Xeon).", "r²SCAN single point, 4 runs (16 atoms): from 16 s (32 k-points, spin-polarised) to 51 s (200 k-points, spin-polarised, light settings) on 4 vCPUs, summing to 2.3 min.", "r²SCAN single point, 17 runs (spin-polarised): from 17 s (16 atoms, 243 k-points, light settings) to 4.4 min (32 atoms, 576 k-points) on 16 vCPUs (Intel Xeon), summing to 16 min.", "r²SCAN relaxation, 2 runs (spin-polarised): 37 s (16 atoms, 196 k-points, 4 steps) and 94 s (32 atoms, 100 k-points, 5 steps) on 16 vCPUs (Intel Xeon).", "r²SCAN single point with band energies (32 atoms, 576 k-points, bands at 65 k-points, spin-polarised): 4.6 min on 16 vCPUs (Intel Xeon).", "Together these used 6.2 vCPU-hours."]}}